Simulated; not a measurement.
{"formula": "Mn3SnC", "space_group": "Pm-3m", "property": "shifts of the vibrations at Γ with pressure", "method": {"name": "harmonic modes at Γ, from force constants by displacements in r²SCAN, in cells with 2% less and more volume, with the shape and atoms relaxed, in the same magnetic order", "program": "The DFT code, with our own scripts for the modes and their slopes", "known_error": "In our only test on a metal, Sb, the slope was nearly twice the measured one, while in 14 insulators without moments, half of 62 measured slopes, all under 10 cm⁻¹ per GPa, were met within 0.4."}, "notes": ["A Grüneisen parameter is −d ln ν/d ln V, and a slope is that times the frequency over the bulk modulus, both at zero pressure and 0 K.", "In our tests, two codes' Grüneisen parameters differed by up to 0.15 for lines above 170 cm⁻¹, and mostly by up to 0.4 for those from 90 to 150, and none under 90 was compared. For a line near 90 cm⁻¹ that pressure softens fast, they were −5.9 and −4.4.", "In our tests on 20 non-magnetic metals in r²SCAN, 1.5 times the k-points along each axis changed the highest line's Grüneisen parameter by 3% or less in 18, and by 10 and 14% in the other two.", "The magnetic order lowers the symmetry, and so splits some lines. Their means are given.", "The k-points can move a metal's low modes far: in our tests a denser mesh raised one by half in one metal, and made a large imaginary one real in another.", "The values leave out spin–orbit coupling.", "The remaining notes are on the crystal's structure and ground state.", "r²SCAN can give a metal moments that are too large, or that the real one lacks, and can choose the wrong order.", "r²SCAN's large moments on Mn made several metals' volumes over 5% too large in our tests."], "caution": "Some of these results are doubtful; see the notes after them.", "structure": {"cell": {"a": 4.091}, "sites": [["Mn", "3c", 0, 0.5, 0.5], ["Sn", "1a", 0, 0, 0], ["C", "1b", 0.5, 0.5, 0.5]], "relaxed_in": "r²SCAN", "starting_structure": "a calculated one from the Materials Project"}, "values": {"highest_mode_slope_cm-1_per_GPa": 8.8, "highest_mode_gruneisen_parameter": 1.5, "least_gruneisen_parameter_of_modes_from_50_cm-1": 1.09, "modes": [{"frequency_cm-1": 151, "symmetry": "T2u", "allowed_in": "neither Raman nor infrared", "gruneisen_parameter": 1.2, "slope_cm-1_per_GPa": 2.0, "kinetic_energy_and_motion": "Mn 100%"}, {"frequency_cm-1": 154, "symmetry": "T1u", "allowed_in": "infrared", "gruneisen_parameter": 1.5, "slope_cm-1_per_GPa": 2.5, "kinetic_energy_and_motion": "Sn 56%, Mn 40%"}, {"frequency_cm-1": 235, "symmetry": "T1u", "allowed_in": "infrared", "gruneisen_parameter": 1.09, "slope_cm-1_per_GPa": 2.7, "kinetic_energy_and_motion": "Mn 91%"}, {"frequency_cm-1": 551, "symmetry": "T1u", "allowed_in": "infrared", "gruneisen_parameter": 1.5, "slope_cm-1_per_GPa": 8.8, "kinetic_energy_and_motion": "C 87%; stretches Mn–C"}], "bulk_modulus_GPa": 94}, "ground_state": {"method": "r²SCAN", "program": "dft", "energy_above_hull_meV_per_atom": 0, "magnetic_order": "antiferromagnetic"}, "notes_on_the_results": {"notes": ["If it's really a metal, free electrons largely hide the infrared lines.", "A separate calculation of its harmonic spectrum, by frozen waves, found no imaginary mode at its own wavevectors.", "The remaining notes are on the crystal's structure and ground state.", "In its magnetic order, a distortion strains the crystal by up to 2.9%, which is averaged out in the structure that is given."]}, "run_times": {"this_property": ["r²SCAN relaxation in a fixed cell, 7 runs (10 atoms, 9×9×9 k-mesh, spin-polarised, 1 step): 9 to 14 s each on 16 vCPUs (AMD EPYC), summing to 76 s.", "r²SCAN finite-difference Γ-point phonons with their ground state, 3 runs (10 atoms, 9×9×9 k-mesh, spin-polarised): 6.3 to 10 min each on 16 vCPUs (AMD EPYC), summing to 25 min.", "Together these used 6.9 vCPU-hours."]}}